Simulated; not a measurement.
{"formula": "VO(PO4)", "space_group": "Cc", "property": "electric field gradients and quadrupole couplings", "method": {"name": "r²SCAN", "program": "dft", "known_error": "In our tests on 74 crystals, 83 quadrupole couplings of various elements lay typically 10% from the measured ones, and within 25% four times in five, though small ones can be far off."}, "notes": ["The gradients are for atoms at rest. Vzz is the tensor's principal value of largest size. A coupling is the size of eQVzz/h, for the isotope's tabulated quadrupole moment Q (Stone, IAEA, INDC(NDS)-0833, 2021). A site's number counts its element's sites in the structure's order.", "The remaining notes are on the crystal's structure and ground state.", "In our tests on thirteen oxides of pentavalent V, the gap in r²SCAN was from 13% narrower than the measured one to 30% wider, and more often wider."], "caution": "Some of these results are doubtful; see the notes after them.", "values": {"sites": {"V": {"Vzz_1e21_V_per_m2": 1.83, "asymmetry": 0.86, "Vzz_axis": "at 45° to its shortest bond (to O)", "isotope": "51V", "quadrupole_coupling_size_MHz": 2.3, "highest_NQR_line_MHz": 0.454}, "P": {"Vzz_1e21_V_per_m2": -1.24, "asymmetry": 0.87}, "O1": {"Vzz_1e21_V_per_m2": 9.61, "asymmetry": 0.01, "isotope": "17O", "quadrupole_coupling_size_MHz": 5.95, "highest_NQR_line_MHz": 1.79}, "O2": {"Vzz_1e21_V_per_m2": 10.4, "asymmetry": 0.21, "isotope": "17O", "quadrupole_coupling_size_MHz": 6.42, "highest_NQR_line_MHz": 1.91}, "O3": {"Vzz_1e21_V_per_m2": -0.99, "asymmetry": 0.75, "isotope": "17O", "quadrupole_coupling_size_MHz": 0.614, "highest_NQR_line_MHz": 0.169}, "O4": {"Vzz_1e21_V_per_m2": 10.1, "asymmetry": 0.27, "isotope": "17O", "quadrupole_coupling_size_MHz": 6.25, "highest_NQR_line_MHz": 1.85}, "O5": {"Vzz_1e21_V_per_m2": 9.98, "asymmetry": 0.03, "isotope": "17O", "quadrupole_coupling_size_MHz": 6.18, "highest_NQR_line_MHz": 1.85}}}, "structure": {"cell": {"a": 7.241, "b": 6.946, "c": 7.253, "beta": 116.2}, "sites": [["V", "4a", 0, 0.2308, 0], ["P", "4a", 0.2084, 0.3753, 0.7094], ["O", "4a", 0.0482, 0.4936, 0.0433], ["O", "4a", 0.0989, 0.2445, 0.7983], ["O", "4a", 0.1932, 0.1548, 0.1932], ["O", "4a", 0.3059, 0.2461, 0.6056], ["O", "4a", 0.3739, 0.4956, 0.8789]], "relaxed_in": "r²SCAN", "starting_structure": "a calculated one from the Materials Project"}, "ground_state": {"method": "r²SCAN", "program": "dft", "energy_above_hull_meV_per_atom": 0, "magnetic_order": "none"}, "notes_on_the_results": {"notes": ["By Löwdin's projections, V's d orbitals hold 3.15 electrons, and dxy + dx²−y² − (dxz + dyz)/2 − dz² is −0.04, with z along the axis of Vzz. These counts move charge from anions to cations, so they compare only between sites with like neighbours, and to about 0.03 electron. A positive imbalance makes Vzz more positive, but uneven p orbitals, which aren't counted, often outweigh it.", "Where the asymmetry is near 1, Vzz's sign and axis say little."]}, "run_times": {"this_property": ["r²SCAN single point with electric field gradients (14 atoms, 243 k-points): 21 s on 4 vCPUs (AMD EPYC).", "r²SCAN single point (14 atoms, 243 k-points): 35 s on 4 vCPUs (AMD EPYC).", "Together these used 3.7 vCPU-minutes."]}}